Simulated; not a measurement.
{"formula": "BaAl2Te4", "space_group": "I422", "property": "electric field gradients and quadrupole couplings", "method": {"name": "r²SCAN+rVV10", "program": "dft", "known_error": "In our tests on 74 crystals, 83 quadrupole couplings of various elements lay typically 10% from the measured ones, and within 25% four times in five, though small ones can be far off."}, "notes": ["The gradients are for atoms at rest. Vzz is the tensor's principal value of largest size. A coupling is the size of eQVzz/h, for the isotope's tabulated quadrupole moment Q (Stone, IAEA, INDC(NDS)-0833, 2021).", "Spin–orbit coupling is left out, which can move the gradients at and beside Te. In our tests it moved some heavy elements' by next to nothing, and Bi's in Bi₂Se₃ by over half.", "The remaining notes are on the crystal's structure and ground state.", "The crystal lies 9 meV per atom above another structure of this formula, a measured one (COD 1536649) in space group P4/nbm.", "The gap in r²SCAN+rVV10 is typically 20 to 30% too narrow, by our tests.", "With spin–orbit coupling a gap in r²SCAN+rVV10 is usually too narrow, so it needn't be nearer the real one than the gap without."], "structure": {"cell": {"a": 8.564, "c": 6.699}, "sites": [["Ba", "2a", 0, 0, 0], ["Al", "4c", 0, 0.5, 0], ["Te", "8j", 0.1676, 0.6676, 0.25]], "relaxed_in": "r²SCAN+rVV10", "starting_structure": "a calculated one from the Materials Project"}, "values": {"sites": {"Ba": {"Vzz_1e21_V_per_m2": 3.28, "asymmetry": 0.0, "isotope": "137Ba", "quadrupole_coupling_size_MHz": 18.7, "highest_NQR_line_MHz": 9.37}, "Al": {"Vzz_1e21_V_per_m2": 0.35, "asymmetry": 0.43, "Vzz_axis": "at right angles to c", "isotope": "27Al", "quadrupole_coupling_size_MHz": 1.24, "highest_NQR_line_MHz": 0.36}, "Te": {"Vzz_1e21_V_per_m2": -25.2, "asymmetry": 0.4}}}, "ground_state": {"method": "r²SCAN+rVV10", "program": "dft", "energy_above_hull_meV_per_atom": 9, "magnetic_order": "none"}, "notes_on_the_results": {"notes": ["By Löwdin's projections, Al's p orbital along the axis of Vzz holds 0.61 electrons, and the two across it 0.60 each on average. These counts move charge from anions to cations, so they compare only between sites with like neighbours, and to about 0.03 electron. In our tests an imbalance of under 0.2 electron followed the gradient poorly."]}, "run_times": {"this_property": ["r²SCAN+rVV10 single point with electric field gradients (7 atoms, 192 k-points): 18 s on 4 vCPUs (AMD EPYC).", "r²SCAN+rVV10 single point (7 atoms, 192 k-points): 17 s on 4 vCPUs (AMD EPYC).", "Together these used 2.3 vCPU-minutes."]}}